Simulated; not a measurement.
{"material": "amorphous Si₈₆Al₁₄ oxynitride with 84% N", "family": "silicate glasses and oxynitrides", "design": {"base": "Si", "second": "Al", "second_percent": 14, "third": null, "third_percent": 0, "fourth": null, "fourth_percent": 0, "nitrogen": 84}, "nominal_atomic_percent": {"Al": 5.93, "N": 48.39, "O": 9.22, "Si": 36.45}, "method": "One cell of this glass, which learned potentials quenched from the melt and DFT then relaxed. One cell's values scatter about the glass's. Springs kept the hot anions from pairing. So fast a quench leaves more disorder than a real glass has, and the composition may really crystallise or unmix. VASP then calculated the cells in r²SCAN+rVV10 at one k-point, without spin. A cell counts as relaxed if no force is over 0.15 eV/Å. A learned potential proposes how the ions follow a strain or a field, and directions in which it slides are pinned. That can leave one cell's modulus a fifth too high. The moduli are Voigt's averages, an upper bound. Neighbours are counted within 1.32 times the cation's usual distance to its three nearest anions, and their means are over the cations. The mean bond length averages each kind of bond's median. The formation energy is from the elements' crystals and molecules, whose runs had their own cutoff and k-meshes, with no correction. The electrons' responses are plain r²SCAN's. The spectrum is of independent electrons on a finer mesh, with the empty bands raised by HSE06's shift. Tauc's line is fitted where α is 30,000 to 200,000 per cm, and no gap is given where it ends well below the cells' lowest transitions. The index is at 633 nm, from ε∞ in a finite field, with that spectrum's dispersion.", "check_against_measurements": {"summary": "Against measurements on dense films and bulk glasses of oxides and oxynitrides, this method's mean error, and its root-mean-square error in a change, were: density 1% low and 5% (45 cases); Young's modulus 18% low and 21% (29 cases); index 1% high and 3% (34 cases); dielectric constant κ 3% low and 37% (76 cases); Tauc gap 13% low and 23% (31 cases, and 1 with no value). Over amorphous materials of all sorts, they were 1% high and 2% for 50 bond lengths, and 1% high and 13% for 53 coordination numbers. No formation energy or thermal conductivity was compared.", "properties": {"density": {"bar": "met", "least_change_taken_as_resolved": "12%"}, "Young's modulus": {"bar": "missed, with an error in a change of 21% (23% among films), against a bar of 11% and 64% for predicting no change", "least_change_taken_as_resolved": "26%"}, "refractive index": {"bar": "missed, with an error in a change of 4.1% among films, against a bar of 3.5% and 19% for predicting no change", "least_change_taken_as_resolved": "7%"}, "dielectric constant κ": {"bar": "missed, with an error in a change of 37% (45% among films), against a bar of 15% and 90% for predicting no change", "least_change_taken_as_resolved": "45%"}, "Tauc gap": {"bar": "missed, with an error in a change of 23%, against a bar of 9% and 39% for predicting no change", "least_change_taken_as_resolved": "26%"}, "mean bond length": {"bar": "missed, with an error in a change of 2.7% among films, against a bar of 2% and 22% for predicting no change", "least_change_taken_as_resolved": "4%"}, "mean coordination number": {"bar": "missed, with an error in a change of 13% (15% among films), against a bar of 10% and 69% for predicting no change", "least_change_taken_as_resolved": "17%"}}}, "atoms_in_the_cell": {"Al": 6, "N": 48, "O": 9, "Si": 36}, "density_g_per_cm3": 2.941, "youngs_modulus_gpa": 228.998, "mean_coordination": 4.024, "mean_bond_length_angstrom": 1.747, "formation_energy_ev_per_atom": -1.369, "static_dielectric_constant": 7.538, "refractive_index": 1.954, "tauc_gap_ev": 4.443, "bulk_modulus_gpa": 158.39, "shear_modulus_gpa": 90.942, "electronic_dielectric_constant": 3.712, "hse06_gap_between_levels_at_gamma_ev": 3.268, "failures": [], "structure_from_the_learned_potential": {"cubic_cell_side_angstrom": 10.39, "positions_angstrom": {"Al": [[5.218, 3.614, 5.588], [9.113, 1.223, 9.86], [0.447, 8.749, 3.166], [7.928, 3.161, 1.532], [0.933, 4.34, 8.173], [7.705, 2.69, 7.226]], "N": [[2.123, 7.833, 3.373], [7.783, 9.327, 8.479], [4.804, 7.938, 4.278], [4.735, 6.105, 8.05], [8.655, 3.297, 5.789], [3.19, 1.032, 7.849], [2.654, 1.796, 2.812], [5.154, 9.689, 7.132], [6.277, 9.139, 2.176], [2.388, 4.881, 9.243], [9.938, 6.903, 2.057], [10.323, 9.776, 7.093], [5.748, 5.435, 10.372], [3.676, 4.285, 6.594], [4.669, 3.293, 8.933], [1.06, 9.015, 1.335], [0.851, 4.675, 6.347], [7.827, 0.44, 0.643], [10.162, 7.998, 9.428], [0.729, 4.469, 1.204], [7.19, 4.144, 8.219], [8.007, 7.951, 0.68], [2.559, 9.162, 5.852], [8.602, 4.92, 1.345], [9.522, 4.773, 3.946], [2.575, 1.075, 0.228], [1.977, 6.82, 0.697], [10.18, 8.162, 4.959], [4.876, 3.075, 3.876], [5.227, 1.314, 1.776], [5.605, 0.737, 9.326], [7.137, 8.193, 4.739], [8.929, 9.349, 2.932], [5.749, 0.394, 4.376], [3.507, 4.449, 1.615], [5.78, 5.5, 5.357], [7.561, 2.487, 3.192], [9.779, 4.92, 9.0], [5.815, 2.039, 6.698], [0.479, 0.312, 9.524], [7.527, 6.711, 8.765], [8.607, 1.478, 8.169], [0.884, 10.361, 4.171], [4.376, 7.132, 1.625], [3.677, 9.474, 1.543], [6.668, 2.898, 0.333], [5.487, 8.349, 9.763], [3.048, 6.475, 5.641]], "O": [[1.125, 2.664, 8.581], [2.41, 4.214, 4.105], [7.716, 0.103, 6.079], [8.834, 5.806, 6.628], [6.95, 6.342, 2.855], [10.342, 2.417, 3.8], [2.284, 9.024, 8.416], [0.316, 1.056, 1.758], [9.312, 2.737, 0.376]], "Si": [[5.858, 6.733, 9.19], [8.886, 3.036, 4.151], [0.987, 1.324, 3.245], [6.068, 0.417, 6.052], [8.692, 10.388, 7.418], [0.797, 9.448, 5.573], [10.123, 5.226, 2.438], [3.308, 9.767, 7.263], [3.778, 4.617, 8.346], [5.906, 9.166, 3.84], [1.948, 1.402, 9.046], [2.722, 7.994, 1.808], [6.046, 9.594, 8.679], [5.078, 8.596, 1.089], [7.869, 9.444, 1.634], [8.701, 8.638, 4.412], [5.906, 1.827, 3.308], [3.582, 0.83, 1.615], [2.177, 5.111, 0.551], [9.654, 4.746, 5.697], [3.118, 7.912, 4.71], [6.315, 1.266, 0.41], [6.159, 3.915, 9.546], [1.154, 0.183, 0.708], [0.653, 9.239, 8.556], [4.692, 5.587, 1.256], [8.177, 6.598, 1.736], [4.757, 1.759, 8.185], [3.364, 3.352, 3.089], [6.197, 6.79, 4.333], [8.343, 5.379, 8.126], [9.762, 4.289, 0.143], [0.457, 7.591, 0.623], [2.322, 4.91, 5.577], [8.408, 8.018, 9.395], [4.485, 5.943, 6.372]]}}, "structure_relaxed_by_dft": {"cubic_cell_side_angstrom": 10.395, "positions_angstrom": {"Al": [[5.223, 3.622, 5.581], [9.118, 1.233, 9.867], [0.445, 8.744, 3.156], [7.931, 3.174, 1.532], [0.937, 4.351, 8.183], [7.699, 2.692, 7.226]], "N": [[2.119, 7.83, 3.373], [7.776, 9.33, 8.471], [4.801, 7.94, 4.297], [4.741, 6.11, 8.045], [8.65, 3.295, 5.79], [3.187, 1.036, 7.848], [2.663, 1.793, 2.815], [5.149, 9.702, 7.13], [6.278, 9.142, 2.177], [2.393, 4.888, 9.246], [9.956, 6.912, 2.056], [10.32, 9.785, 7.096], [5.747, 5.434, 10.367], [3.682, 4.287, 6.591], [4.67, 3.294, 8.938], [1.058, 9.028, 1.329], [0.851, 4.667, 6.355], [7.839, 0.436, 0.638], [10.168, 8.007, 9.429], [0.737, 4.475, 1.213], [7.195, 4.144, 8.228], [8.022, 7.955, 0.679], [2.551, 9.16, 5.856], [8.612, 4.932, 1.349], [9.541, 4.768, 3.953], [2.578, 1.074, 0.225], [1.979, 6.821, 0.701], [10.183, 8.152, 4.963], [4.883, 3.086, 3.868], [5.235, 1.306, 1.77], [5.613, 0.742, 9.321], [7.135, 8.2, 4.751], [8.926, 9.332, 2.936], [5.746, 0.4, 4.375], [3.513, 4.445, 1.618], [5.782, 5.495, 5.358], [7.573, 2.479, 3.184], [9.785, 4.933, 9.013], [5.807, 2.05, 6.698], [0.471, 0.319, 9.525], [7.531, 6.718, 8.768], [8.614, 1.489, 8.176], [0.874, 10.36, 4.176], [4.372, 7.127, 1.618], [3.679, 9.475, 1.545], [6.669, 2.904, 0.341], [5.493, 8.351, 9.77], [3.039, 6.47, 5.633]], "O": [[1.128, 2.676, 8.596], [2.402, 4.214, 4.103], [7.706, 0.128, 6.093], [8.837, 5.798, 6.634], [6.986, 6.344, 2.883], [10.355, 2.419, 3.806], [2.282, 9.039, 8.421], [0.33, 1.065, 1.765], [9.317, 2.742, 0.38]], "Si": [[5.86, 6.734, 9.192], [8.891, 3.026, 4.156], [0.998, 1.321, 3.257], [6.06, 0.426, 6.051], [8.688, 0.006, 7.425], [0.782, 9.444, 5.579], [10.142, 5.235, 2.445], [3.304, 9.775, 7.26], [3.783, 4.624, 8.354], [5.903, 9.17, 3.84], [1.952, 1.409, 9.055], [2.731, 7.988, 1.808], [6.043, 9.596, 8.682], [5.078, 8.597, 1.092], [7.869, 9.443, 1.632], [8.705, 8.617, 4.411], [5.908, 1.83, 3.301], [3.589, 0.827, 1.612], [2.188, 5.119, 0.548], [9.657, 4.74, 5.701], [3.109, 7.911, 4.712], [6.323, 1.265, 0.406], [6.16, 3.918, 9.552], [1.148, 0.189, 0.704], [0.651, 9.244, 8.556], [4.709, 5.577, 1.271], [8.194, 6.617, 1.747], [4.757, 1.765, 8.185], [3.368, 3.359, 3.083], [6.202, 6.795, 4.351], [8.345, 5.382, 8.139], [9.777, 4.294, 0.151], [0.463, 7.596, 0.619], [2.32, 4.902, 5.582], [8.413, 8.027, 9.395], [4.48, 5.947, 6.367]]}}, "run_times": ["melt and quench on the learned potential PET-MAD-S 1.6 (with VASP's single points, to correct its pressure), 6 runs (99 to 104 atoms): 7,105 to 8,020 s each on 4 vCPUs (AMD EPYC).", "r²SCAN+rVV10 relaxation in VASP, 6 runs (99 to 104 atoms): 218 to 366 s each on 16 vCPUs (AMD EPYC).", "r²SCAN response to a field in VASP, 4 runs (99 atoms): 428 to 1,128 s each on 16 vCPUs (AMD EPYC, Intel Xeon).", "r²SCAN+rVV10 force constants in VASP, 4 runs (99 atoms): 441 to 851 s each on 16 vCPUs (AMD EPYC).", "r²SCAN+rVV10 elastic constants in VASP, 6 runs (99 to 104 atoms): 428 to 923 s each on 16 vCPUs (AMD EPYC, Intel Xeon).", "HSE06 levels in VASP, 4 runs (99 atoms): 77 to 220 s each on 16 vCPUs (AMD EPYC).", "r²SCAN optical spectrum in VASP, 4 runs (99 atoms): 255 to 506 s each on 16 vCPUs (AMD EPYC)."]}